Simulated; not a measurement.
{"what": "the F 1s, Zr 3d, Si 2p and O 1s XPS lines at a defect", "defect": "a vacancy of O", "passivant": "F", "place": "0.3 Å into the orthorhombic Hf₀.₅Zr₀.₅O₂ from interface 1, orthorhombic Hf₀.₅Zr₀.₅O₂(100) under amorphous SiO₂", "stack": "orthorhombic Hf₀.₅Zr₀.₅O₂(100) on amorphous SiO₂", "series": ["XPS lines: the passivants of one O vacancy (at O233, a vacancy of O) in a stack of orthorhombic Hf₀.₅Zr₀.₅O₂(100) on amorphous SiO₂, by the passivant"], "model": "The clean cell has 261 atoms and is 11.3 × 11.3 Å in the plane. It repeats 13 Å of orthorhombic Hf₀.₅Zr₀.₅O₂ and 13 Å of amorphous SiO₂, with no vacuum. The periodic stack has 13 Å of orthorhombic Hf₀.₅Zr₀.₅O₂(100), at its own lattice, and 13 Å of amorphous SiO₂, with two abrupt interfaces and no hydrogen. The crystal's longest axis is normal to the interfaces, so it is polarised along them, and not across them. The glass was melted and quenched between the crystal's faces, with springs to keep the crystal whole, on the learned potential NEP89, and then annealed on the learned potential PET-MAD, while a restraint kept the layers from polarising along the normal. This one was chosen from 8 that r²SCAN relaxed, by their energies, gaps, built-in fields and odd coordinations. It was made with Hf, of which Zr then replaced half, in an ordered pattern. r²SCAN aged it by keeping whichever of 252 local disturbances lowered it, and relaxed its atoms and its period. It is one model of many possible local structures.", "method": "XPS binding energies by ΔSCF in VASP 6.6.1, with plane waves to 420 eV and PAW potentials, in the screened hybrid HSE06, the meta-GGA r²SCAN and the GGA PBEsol, each self-consistent. A binding energy is the total energy with one core electron taken from one atom, less the ground state's, with the atoms held. The valence electrons relax about the hole. The hole is spherical and has no spin, and the other core electrons are frozen, so there are no multiplets, spin–orbit splittings, satellites or widths. The structures were relaxed beforehand in our DFT code's HSE06. The runs have the one k-point (¼, ¼, ¼). The electron leaves the cell, and the hole's periodic images are removed by this study's own solution of Komsa and Pasquarello's model, with the layers' calculated optical permittivities. That leaves a lone hole at its nearest interface, with the thick layer on each side going on for ever, and with any layer of under 8.5 Å between them as it is. No layer has free carriers. The defect has the lowest form that a search found near its site, from starts that were built by rule or proposed by learned potentials. It's named as it was built, and its bonds show what it became. Only a few of the added and near atoms have a hole. Most near ones were picked for a bond to an added atom or for the largest change of their potential in our DFT code, so they aren't typical. Each charge has the spin that a search for lower electronic states found in our DFT code, and keeps it with the hole. Of the charges that stayed at the defect, those given are up to three that HSE06 has lowest as the Fermi level crosses the gap of orthorhombic Hf₀.₅Zr₀.₅O₂, with the one at its top, and the neutral one of a bare O vacancy. None under −4 was tried, and those over +4 only for some impurities and added protons. The defect's own images are removed by that model too, with static permittivities, and its cell is lined up with the clean stack at the far atoms. The PAW files are F, Hf_sv_GW, O, Si_GW and Zr_sv. VASP's warning from BRMIX comes once, as a charged cell's run starts from neutral atoms' densities, and is harmless there. Where mixing didn't settle, a run went on by direct minimisation, and any error from FEXCP is that first try's.", "known_errors": "Against measurements, this study's HSE06 values (r²SCAN's at metals) were off on average by 0.32 eV (28.4%) in 55 shifts of atoms at interfaces or defects (with the right sign in 50 of the 51 of 0.3 eV or more), 0.33 eV (12.1%) in 16 shifts between layers (with the right sign in 16 of the 16 of 0.3 eV or more) and 0.42 eV (42% of a typical shift of 1 eV) in 38 lines counted from another element's or from a metal's Fermi level. Our marks are 25% with nine right signs in ten for each of the first two groups, and 0.5 eV for the third. By those, the first misses. Without GeO₂'s values, whose miss led us to change Ge's PAW file, the first group was 0.29 eV (26.6%) off, and the first misses. 49 more measured values have no calculated one. A measured peak's assignment to a bonding is itself often inferred, and some were measured on another shell, as Ga's and Ge's 3d. Of the shifts in the first two groups, Si's 36 were 0.20 eV (10.8%) off; O's 12 were 0.50 eV (32.1%) off. As a test of the frozen core, HSE06's shifts between gas molecules were set against all-electron ΔSCF in PySCF: F 1s was, on average over 9 shifts, 0.05 eV (3%) off, mostly too large; Zr 3d was, in one shift, 0.09 eV (4%) too large; Si 2p was, on average over 5 shifts, 0.26 eV (12%) too large; O 1s was, on average over 15 shifts, 0.02 eV (1%) off. In r²SCAN, a cell of twice the area moved six shifts in three clean stacks by up to 0.04 eV (4% of a shift of 1 eV), and a 4 × 4 mesh of k-points by up to 0.01. A shift between two layers includes this model's interface dipole. Its error can only be judged from the band offsets, which have the functional's own error too. Over this study's defects the size checks average 0.02, 0.03 and 0.07 eV at charges 0, ±1 and ±2 (about 9, 3 and 6% of the initial-state changes), though far-reaching forms have none. At ±3 and ±4, where few have one, the correction for the defect's images averages 0.4 eV (25%). No higher charge has one, so those are the least sure. ", "conventions": "A shift is positive where the binding energy is higher, and counts from a layer's mean line in the clean stack: Zr 3d and O 1s from that of the orthorhombic Hf₀.₅Zr₀.₅O₂ and Si 2p from that of the amorphous SiO₂. A mean line is that of the layer's regular inner atoms, with their mean initial state and the mean screening of up to three of them. A shift's initial-state part is that of the core's Kohn–Sham level in the ground state, and its final-state part is the rest, which comes from how the hole is screened. Each binding energy is calculated as a difference from the same line in a gas, and put on an absolute scale by the measured F 1s at 694.23 eV in HF (as given in Huang, J. Chem. Theory Comput., 20, 7990, 2024), Si 2p at 107.3 eV in SiH₄ (as given in Ozaki, arXiv:1607.05544, 2016) and O 1s at 539.9 eV in H₂O (as given in Huang, J. Chem. Theory Comput., 20, 7990, 2024). A shift uses no measured value. The valence edge of orthorhombic Hf₀.₅Zr₀.₅O₂ is its bulk's, at the layer's middle in the clean stack, in each functional's own bands, and a crystal's includes spin–orbit coupling. Its distance from this cell's last filled level is our DFT code's, with r²SCAN's for PBEsol. A measurement from the Fermi level is higher by that level's height over the edge. An IAO charge is an atom's charge in our DFT code's intrinsic atomic orbitals, in HSE06, without the hole. Atoms keep their numbers in the clean stack. A depth counts from the plane that divides two layers, which an interface's own atoms can lie on either side of. Interface 1 is orthorhombic Hf₀.₅Zr₀.₅O₂(100) under amorphous SiO₂. Interface 2 is orthorhombic Hf₀.₅Zr₀.₅O₂(100) over amorphous SiO₂. Added atoms follow the last. A change is an atom's binding energy with the defect, less its own in the clean stack. Places in Å count from the defect's centre, with z across the layers.", "mean_lines_of_the_clean_stack": [{"line": "Zr 3d", "layer": "orthorhombic Hf₀.₅Zr₀.₅O₂", "inner_atoms": 15, "of_which_a_hole_counts_in_the_mean": 3, "shift_eV": "the zero", "Zr 3d binding energy from the valence edge of orthorhombic Hf₀.₅Zr₀.₅O₂, less that of gaseous ZrF₄ from the vacuum, eV": {"HSE06": -11.93, "r²SCAN": -11.14, "PBEsol": -10.85}, "standard_deviation_of_their_initial_state_shifts_in_PBEsol_eV": 0.07, "slope_of_the_layer's_initial_state_shifts_along_z_in_PBEsol_eV_per_nm": 0.14, "part of the line that is screening by the other layers, in the continuum model, eV": 0.05}, {"line": "O 1s", "layer": "orthorhombic Hf₀.₅Zr₀.₅O₂", "inner_atoms": 46, "of_which_a_hole_counts_in_the_mean": 3, "shift_eV": "the zero", "O 1s binding energy from the valence edge of orthorhombic Hf₀.₅Zr₀.₅O₂, eV": {"HSE06": 527.29, "r²SCAN": 527.99, "PBEsol": 528.4}, "standard_deviation_of_their_initial_state_shifts_in_PBEsol_eV": 0.2, "slope_of_the_layer's_initial_state_shifts_along_z_in_PBEsol_eV_per_nm": 0.14, "part of the line that is screening by the other layers, in the continuum model, eV": 0.05}, {"line": "Si 2p", "layer": "amorphous SiO₂", "inner_atoms": 22, "of_which_a_hole_counts_in_the_mean": 3, "shift_eV": "the zero", "Si 2p binding energy from the valence edge of orthorhombic Hf₀.₅Zr₀.₅O₂, eV": {"HSE06": 100.08, "r²SCAN": 100.8, "PBEsol": 100.9}, "standard_deviation_of_their_initial_state_shifts_in_PBEsol_eV": 0.19, "slope_of_the_layer's_initial_state_shifts_along_z_in_PBEsol_eV_per_nm": -0.28, "part of the line that is screening by the other layers, in the continuum model, eV": -0.11}, {"line": "O 1s", "layer": "amorphous SiO₂", "inner_atoms": 40, "of_which_a_hole_counts_in_the_mean": 3, "shift_eV": {"HSE06": 1.84, "r²SCAN": 1.93, "PBEsol": 1.84}, "O 1s binding energy from the valence edge of orthorhombic Hf₀.₅Zr₀.₅O₂, eV": {"HSE06": 529.13, "r²SCAN": 529.92, "PBEsol": 530.24}, "standard_deviation_of_their_initial_state_shifts_in_PBEsol_eV": 0.16, "slope_of_the_layer's_initial_state_shifts_along_z_in_PBEsol_eV_per_nm": -0.28, "part of the line that is screening by the other layers, in the continuum model, eV": -0.11}], "the_same_atoms_in_the_clean_stack": [{"atom": "Zr44", "place": "1.5 Å into the orthorhombic Hf₀.₅Zr₀.₅O₂ from interface 1", "bonds_angstrom": {"O250": 2.019, "O97": 2.082, "O126": 2.084, "O103": 2.11, "O233": 2.195, "O119": 2.252, "O242": 2.482}, "iao_charge": 1.64, "Zr 3d shift, eV": {"HSE06": 0.32, "r²SCAN": 0.3, "PBEsol": 0.26}, "parts_of_PBEsol's_shift_eV": {"initial_state": 0.17, "final_state": 0.09}}, {"atom": "Si169", "place": "0.4 Å into the amorphous SiO₂ from interface 1", "bonds_angstrom": {"O254": 1.568, "O233": 1.604, "O214": 1.607, "O242": 1.668}, "iao_charge": 1.77, "Si 2p shift, eV": {"HSE06": -0.09, "r²SCAN": -0.15, "PBEsol": -0.18}, "parts_of_PBEsol's_shift_eV": {"initial_state": 0.33, "final_state": -0.51}}, {"atom": "O119", "place": "2.3 Å into the orthorhombic Hf₀.₅Zr₀.₅O₂ from interface 1", "bonds_angstrom": {"Hf50": 2.147, "Zr44": 2.252, "Hf39": 2.273, "Zr35": 2.303}, "iao_charge": -0.84, "O 1s shift, eV": {"HSE06": 0.1, "r²SCAN": 0.08, "PBEsol": 0.08}, "parts_of_PBEsol's_shift_eV": {"initial_state": 0.09, "final_state": -0.01}}], "with_the_defect": [{"charge": "+1", "net_spin_moment_mu_B": 0, "Fermi levels at which our DFT code's HSE06 has it lowest of the charges that stayed at the defect, in eV over the valence edge of orthorhombic Hf₀.₅Zr₀.₅O₂ where that layer comes nearest, in a gap of 5.57 eV": [0.0, 5.57], "place": "0.4 Å into the orthorhombic Hf₀.₅Zr₀.₅O₂ from interface 1", "new_bonds_angstrom": {"Zr44–F262": 2.12, "Hf46–F262": 2.12, "Hf50–O92": 2.58, "O135–Si169": 1.62}, "broken_bonds_angstrom": {"Hf50–O135": 3.17}, "atoms_with_a_hole": [{"atom": "F262", "which": "added", "place": "0.4 Å into the orthorhombic Hf₀.₅Zr₀.₅O₂ from interface 1", "bonds_angstrom": {"Zr44": 2.121, "Hf46": 2.124}, "bond_angles_degrees": [122], "iao_charge": -0.5, "F 1s binding energy from the valence edge of orthorhombic Hf₀.₅Zr₀.₅O₂, eV": {"HSE06": 682.4, "r²SCAN": 683.16, "PBEsol": 683.37}}, {"atom": "Zr44", "which": "bonded to the added F", "place": "1.4 Å into the orthorhombic Hf₀.₅Zr₀.₅O₂ from interface 1", "bonds_angstrom": {"O250": 2.017, "O126": 2.078, "O97": 2.114, "O103": 2.115, "F262": 2.121, "O119": 2.224, "O242": 2.52}, "iao_charge": 1.69, "Zr 3d shift, eV": {"HSE06": 0.79, "r²SCAN": 0.74, "PBEsol": 0.68}, "parts_of_PBEsol's_shift_eV": {"initial_state": 0.57, "final_state": 0.11}, "change_eV": {"HSE06": 0.47, "r²SCAN": 0.44, "PBEsol": 0.42}, "parts_of_PBEsol's_change_eV": {"initial_state": 0.4, "final_state": 0.02}}, {"atom": "Si169", "which": "2.8 Å from the defect's centre", "place": "1.0 Å into the amorphous SiO₂ from interface 1", "bonds_angstrom": {"O254": 1.573, "O214": 1.62, "O135": 1.623, "O242": 1.684}, "iao_charge": 1.77, "Si 2p shift, eV": {"HSE06": 0.46, "r²SCAN": 0.39, "PBEsol": 0.33}, "parts_of_PBEsol's_shift_eV": {"initial_state": 0.74, "final_state": -0.41}, "change_eV": {"HSE06": 0.55, "r²SCAN": 0.54, "PBEsol": 0.51}, "parts_of_PBEsol's_change_eV": {"initial_state": 0.41, "final_state": 0.1}}, {"atom": "O119", "which": "3.2 Å from the defect's centre", "place": "2.4 Å into the orthorhombic Hf₀.₅Zr₀.₅O₂ from interface 1", "bonds_angstrom": {"Hf50": 2.004, "Zr44": 2.224, "Hf39": 2.259, "Zr35": 2.283}, "iao_charge": -0.8, "O 1s shift, eV": {"HSE06": 0.72, "r²SCAN": 0.67, "PBEsol": 0.63}, "parts_of_PBEsol's_shift_eV": {"initial_state": 0.52, "final_state": 0.11}, "change_eV": {"HSE06": 0.62, "r²SCAN": 0.58, "PBEsol": 0.55}, "parts_of_PBEsol's_change_eV": {"initial_state": 0.43, "final_state": 0.12}}], "near_atoms_angstrom": {"F262": [0.0, 0.0, 0.0], "Zr44": [1.88, 0.13, -0.97], "Hf46": [-1.66, -1.01, -0.87], "O103": [0.39, -0.21, -2.43], "O225": [-0.74, -2.4, 0.42], "O254": [-0.51, 1.24, 2.24], "O242": [1.68, 1.89, 0.81], "Si169": [0.19, 2.38, 1.41], "O214": [-0.6, 2.72, 0.04], "O121": [-2.37, 0.82, -1.41], "O126": [1.93, -1.91, -1.39], "O119": [1.39, 2.04, -1.99], "O250": [3.14, -0.48, 0.48], "O117": [-0.93, -2.36, -2.18], "O235": [0.06, -1.13, 3.42], "O243": [-3.22, -1.64, 0.06], "Si162": [-0.51, 0.36, 3.61]}, "PBEsol's initial-state changes of the near atoms' lines, with no hole, eV": {"Zr44 3d": 0.4, "Hf46 4f": 0.24, "O103 1s": 0.08, "O225 1s": 0.21, "O254 1s": 0.2, "O242 1s": -0.02, "Si169 2p": 0.41, "O214 1s": 0.4, "O121 1s": 0.25, "O126 1s": 0.2, "O119 1s": 0.43, "O250 1s": 0.22, "O117 1s": 0.19, "O235 1s": 0.13, "O243 1s": 0.18, "Si162 2p": 0.18}}], "agreement_of_the_functionals_on_the_changes": {"margin": 0.1, "all methods": {"on_each_atom's_sign": {"agree": 3, "disagree": 0}, "on_each_pair's_order": {"agree": 1, "disagree": 0, "too_close_to_tell": 2}}, "r²SCAN against HSE06": {"on_each_atom's_sign": {"agree": 3, "disagree": 0}, "on_each_pair's_order": {"agree": 1, "disagree": 0, "too_close_to_tell": 2}, "mean_difference": -0.0267, "mean_absolute_difference_as_percent_of_the_mean_size": 4.9, "mean_absolute_difference_in_changes_between_atoms_as_percent_of_their_mean_size": 20.0}, "PBEsol against HSE06": {"on_each_atom's_sign": {"agree": 3, "disagree": 0}, "on_each_pair's_order": {"agree": 1, "disagree": 0, "too_close_to_tell": 2}, "mean_difference": -0.0533, "mean_absolute_difference_as_percent_of_the_mean_size": 9.8, "mean_absolute_difference_in_changes_between_atoms_as_percent_of_their_mean_size": 20.0}}, "median minutes for one hole on 32 CPUs, with each functional starting from the last one's orbitals": {"PBEsol": 6.7, "r²SCAN": 7.5, "HSE06": 44.6}, "run_times": ["single points of the ground state in VASP, in PBEsol, then r²SCAN, then HSE06, 2 runs (261 atoms): 5,232 to 6,824 s each on 32 vCPUs (AMD EPYC).", "single points with a core hole in VASP, in PBEsol, then r²SCAN, then HSE06, 19 runs (261 atoms): 2,404 to 4,689 s each on 32 vCPUs (AMD EPYC, Intel Xeon)."]}